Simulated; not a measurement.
{"formula": "Y2Pd4P3", "space_group": "I-4m2", "property": "plasma frequency and Fermi velocity", "method": {"name": "r²SCAN", "program": "The DFT code and BoltzTraP2 26.3.1", "known_error": "In our tests on 28 metals, its plasma frequencies missed the measured ones by 13% in the median and were mostly too high, most of all in the magnets Fe and FeSn, at 1.7 and 2.6 times the measured."}, "notes": ["BoltzTraP2 interpolated the bands from 335 irreducible k-points. The sums over the Fermi surface are at 300 K, without spin–orbit coupling. The plasma frequency is Drude's, unscreened. All electrons are taken to have one mean free path λ, which isn't calculated. Correlations that make electrons heavier are left out."], "structure": {"cell": {"a": 4.081, "c": 19.013}, "sites": [["Y", "4e", 0, 0, 0.1279], ["Pd", "4e", 0, 0, 0.3026], ["Pd", "4f", 0, 0.5, 0.0016], ["P", "2c", 0, 0.5, 0.25], ["P", "4e", 0, 0, 0.4245]], "relaxed_in": "r²SCAN", "starting_structure": "a calculated one, made by putting other elements into a structure from the Materials Project or the Crystallography Open Database and relaxing it with the learned potential PET-OMat"}, "values": {"plasma_frequency_eV": 2.89, "rms_fermi_velocity_1e5_m_per_s": 5.07, "resistivity_times_mean_free_path_1e-16_ohm_m2": 33.6, "lowest_plasma_frequency_eV": 0.88, "highest_plasma_frequency_eV": 3.48, "resistivity_times_mean_free_path_along_best_axis_1e-16_ohm_m2": 23.4, "resistivity_times_mean_free_path_along_worst_axis_1e-16_ohm_m2": 266}, "ground_state": {"method": "r²SCAN", "program": "dft", "energy_above_hull_meV_per_atom": 12, "magnetic_order": "none"}, "notes_on_the_results": {"notes": ["The plasma frequency is 3.48 eV in the ab plane and 0.88 along c, with a root mean square of 2.89. On their own k-mesh, these sums have 0.22 states per eV and atom at the Fermi level.", "The resistivity times λ is 23.4 × 10⁻¹⁶ Ω m² in the ab plane and 266 along c, with a harmonic mean of 33.6."]}, "run_times": {"this_property": ["r²SCAN single point with band energies (9 atoms, 288 k-points, bands at 60 k-points): 24 s on 4 vCPUs (AMD EPYC).", "r²SCAN single point with band energies, 4 runs (9 atoms, 288 k-points): from 15 s (bands at 157 k-points) to 21 s (bands at 320 k-points) on 16 vCPUs (AMD EPYC), summing to 74 s.", "BoltzTraP2, band interpolation and Boltzmann transport, 3 runs (9 atoms, 4 bands): from 2 s (157 irreducible k-points) to 5 s (335 irreducible k-points) on 4 vCPUs (AMD EPYC), summing to 11 s.", "Together these used 22 vCPU-minutes."]}}